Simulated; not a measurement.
{"material": "amorphous Ga₀.₆Zr₀.₄O₁.₂₄N₀.₃₁ on Si", "family": "amorphous insulators on silicon, germanium and other cubic channels", "design": {"channel": "Si", "host": "Ga", "guest": "Zr", "share": 0.4, "nitrogen": 0.2}, "what": "one periodic stack of amorphous Ga₀.₆Zr₀.₄O₁.₂₄N₀.₃₁ and Si(001), with two interfaces", "formula": "Ga30Zr20N18O74Si88", "method": "A stack is periodic, with two abrupt interfaces on Si(001), and has no native oxide, interlayer, hydrogen or fixed charge. The insulator has just enough extra anions to take the electrons of the faces' cut bonds. The insulator was melted and quenched between the faces by the learned potential PET-MAD, with every mass set to 25 u, under restraints that keep the channel whole, its back bonds free of anions, the anions apart and the film unpolarised. Then r²SCAN relaxed it for up to about eight steps at one k-point, with the channel's inner planes held, and lined up the two sides by the potentials at their atoms. The insulator's edges are medians over 6 cells of the glass alone, which PET-MAD quenched and r²SCAN relaxed. They are from PBE0 with 1/ε∞ of exact exchange, in one snapshot of PET-MAD's zero-point and 300 K vibrations. The channel's edges are HSE06's at r²SCAN's lattice, with the valence edge raised as spin–orbit coupling raises r²SCAN's. The code is our DFT code, but for the channel's lattice and spin–orbit shift and the glass's ε∞, which are VASP's.", "check_against_measurements": {"summary": "This method failed its check, against internal photoemission from one group on 12 channels and photoemission from seven groups on silicon. Between channels, a change in the insulator's conduction edge over the channel's valence edge was 0.68 eV off (root mean square), where 0.5 was allowed and predicting no change gives 0.70. A change of insulator was 0.69 eV off for electrons, against 0.64, and 0.87 for holes, against 0.92. Without silica, both were about twice as far off as predicting no change. Against internal photoemission, the conduction edges of insulators other than silica lay 0.5 eV too low on silicon, on average, and 0.5 eV too high on germanium. Barriers for holes were 0.7 eV too high on average, and Al₂O₃'s and HfO₂'s on silicon 0.9 to 2.3 eV too high. Nine of the alloy channels weren't compared, SiGe among them. The channel's gap, which the barrier for electrons subtracts, is unchecked, as are the density, the permittivity and the bonds.", "properties": {}}, "caveats": ["The potential feels no long-range field, and it sets where the ions near the interface end up, and so the interface's dipole. Melting eight pairs again in r²SCAN moved their mean barriers by up to 0.7 eV, and the standard errors leave that out.", "A stack has a gap if r²SCAN gives it over 0.3 eV at its one k-point. The others are averaged in, and the mean is unsound if they are the majority.", "By our own rule, a cell is partly crystallised if its cations' strongest Bragg peak is over half a perfect crystal's. Glassy ones have 0.15 to 0.4 of it, and some lie between.", "The hybrid's gaps of these glasses can miss those of real films by about 2 eV either way. Silica's is 9.9 eV against a measured 8.9 (Afanas'ev and Stesmans, 2000)."], "this_stack": {"electron_barrier_ev": 0.621, "hole_barrier_ev": 2.645, "r2scan_gap_at_one_k_point_ev": 0.51}, "mean_of_all_stacks": {"electron_barrier_ev": 0.492, "hole_barrier_ev": 2.775, "percent_with_a_gap": 60.0}, "partly_crystallised": false, "strongest_bragg_peak_of_the_cations": 0.301, "mean_atom_of_the_channel_faces": {"bonds_to_insulator_anions": 1.938, "bonds_to_insulator_cations": 0.312, "bonds_along_the_face": 0.0, "share_with_under_four_bonds": 0.0}, "largest_force_left_ev_angstrom": 0.064, "quench_ps": 13.8, "structure_from_learned_potential": {"lattice_angstrom": [[10.88, 0.0, 0.0], [0.0, 10.88, 0.0], [0.0, 0.0, 32.085]], "sites_fractional": [["Si", 0.0062, 0.0429, 0.4302], ["Si", 0.2117, 0.2427, 0.4171], ["Si", 0.0283, 0.5076, 0.4274], ["Si", 0.2225, 0.7335, 0.4209], ["Si", 0.5333, 0.0292, 0.4265], ["Si", 0.7507, 0.2321, 0.4285], ["Si", 0.4943, 0.532, 0.4268], ["Si", 0.7168, 0.7372, 0.427], ["Si", 0.1135, 0.3814, 0.3738], ["Si", 0.373, 0.1257, 0.3847], ["Si", 0.1117, 0.8872, 0.3864], ["Si", 0.3664, 0.63, 0.3777], ["Si", 0.6183, 0.3756, 0.3895], ["Si", 0.8714, 0.1274, 0.3785], ["Si", 0.6222, 0.8786, 0.3806], ["Si", 0.872, 0.6234, 0.3881], ["Si", 0.9943, 0.2483, 0.3361], ["Si", 0.2493, 0.9977, 0.3416], ["Si", 0.9938, 0.7517, 0.3428], ["Si", 0.2503, 0.4997, 0.3364], ["Si", 0.4984, 0.2525, 0.342], ["Si", 0.7494, 0.9979, 0.3382], ["Si", 0.499, 0.7525, 0.3383], ["Si", 0.748, 0.4982, 0.3435], ["Si", 0.125, 0.125, 0.2967], ["Si", 0.375, 0.375, 0.2967], ["Si", 0.125, 0.625, 0.2967], ["Si", 0.375, 0.875, 0.2967], ["Si", 0.625, 0.125, 0.2967], ["Si", 0.875, 0.375, 0.2967], ["Si", 0.625, 0.625, 0.2967], ["Si", 0.875, 0.875, 0.2967], ["Si", 0.0, 0.0, 0.2543], ["Si", 0.25, 0.25, 0.2543], ["Si", 0.0, 0.5, 0.2543], ["Si", 0.25, 0.75, 0.2543], ["Si", 0.5, 0.0, 0.2543], ["Si", 0.75, 0.25, 0.2543], ["Si", 0.5, 0.5, 0.2543], ["Si", 0.75, 0.75, 0.2543], ["Si", 0.125, 0.375, 0.2119], ["Si", 0.375, 0.125, 0.2119], ["Si", 0.125, 0.875, 0.2119], ["Si", 0.375, 0.625, 0.2119], ["Si", 0.625, 0.375, 0.2119], ["Si", 0.875, 0.125, 0.2119], ["Si", 0.625, 0.875, 0.2119], ["Si", 0.875, 0.625, 0.2119], ["Si", 0.0, 0.25, 0.1695], ["Si", 0.25, 0.0, 0.1695], ["Si", 0.0, 0.75, 0.1695], ["Si", 0.25, 0.5, 0.1695], ["Si", 0.5, 0.25, 0.1695], ["Si", 0.75, 0.0, 0.1695], ["Si", 0.5, 0.75, 0.1695], ["Si", 0.75, 0.5, 0.1695], ["Si", 0.125, 0.125, 0.1272], ["Si", 0.375, 0.375, 0.1272], ["Si", 0.125, 0.625, 0.1272], ["Si", 0.375, 0.875, 0.1272], ["Si", 0.625, 0.125, 0.1272], ["Si", 0.875, 0.375, 0.1272], ["Si", 0.625, 0.625, 0.1272], ["Si", 0.875, 0.875, 0.1272], ["Si", 0.9994, 0.9971, 0.0834], ["Si", 0.2532, 0.2466, 0.087], ["Si", 0.0051, 0.4953, 0.0833], ["Si", 0.2548, 0.744, 0.0827], ["Si", 0.5029, 0.9943, 0.0855], ["Si", 0.7561, 0.2468, 0.0838], ["Si", 0.5031, 0.4979, 0.0858], ["Si", 0.7539, 0.7484, 0.0839], ["Si", 0.1335, 0.3625, 0.042], ["Si", 0.3766, 0.1212, 0.0461], ["Si", 0.1289, 0.8715, 0.0419], ["Si", 0.3819, 0.6118, 0.0394], ["Si", 0.631, 0.3774, 0.0443], ["Si", 0.8743, 0.1194, 0.0384], ["Si", 0.6288, 0.8756, 0.0412], ["Si", 0.877, 0.6184, 0.0418], ["Si", 0.0319, 0.2176, 0.999], ["Si", 0.2421, 0.015, 0.0015], ["Si", 0.0021, 0.7448, 0.0009], ["Si", 0.2911, 0.4461, 0.0], ["Si", 0.5072, 0.2441, 0.0066], ["Si", 0.7099, 0.0323, 0.9962], ["Si", 0.5352, 0.7193, 0.002], ["Si", 0.7407, 0.5063, 0.9974], ["O", 0.1996, 0.7395, 0.8197], ["N", 0.9799, 0.9902, 0.809], ["O", 0.4361, 0.0321, 0.5599], ["O", 0.1377, 0.1151, 0.9878], ["O", 0.6597, 0.2427, 0.547], ["Zr", 0.3711, 0.4021, 0.9112], ["N", 0.4988, 0.4647, 0.8265], ["O", 0.313, 0.263, 0.8752], ["O", 0.5144, 0.0364, 0.8992], ["O", 0.4153, 0.8504, 0.6251], ["N", 0.7252, 0.0628, 0.7661], ["Zr", 0.4563, 0.2356, 0.5643], ["Zr", 0.2039, 0.7436, 0.758], ["O", 0.1835, 0.1561, 0.7534], ["O", 0.8121, 0.2557, 0.6917], ["Zr", 0.5073, 0.4872, 0.641], ["O", 0.1882, 0.3872, 0.7976], ["Ga", 0.3476, 0.9908, 0.714], ["O", 0.2808, 0.9352, 0.7676], ["Zr", 0.099, 0.5266, 0.669], ["N", 0.6051, 0.1467, 0.9807], ["N", 0.5093, 0.0508, 0.7167], ["O", 0.8286, 0.1554, 0.598], ["N", 0.5043, 0.7372, 0.8696], ["Zr", 0.1338, 0.8789, 0.8604], ["Ga", 0.7607, 0.6483, 0.7546], ["O", 0.0534, 0.2093, 0.6351], ["Ga", 0.5952, 0.6658, 0.916], ["N", 0.6261, 0.2921, 0.7483], ["O", 0.9833, 0.4182, 0.4643], ["O", 0.4454, 0.6193, 0.6834], ["O", 0.6541, 0.1138, 0.4413], ["Ga", 0.4536, 0.1617, 0.8665], ["Ga", 0.9581, 0.2474, 0.4747], ["O", 0.3302, 0.9267, 0.857], ["O", 0.3012, 0.7697, 0.4627], ["O", 0.6836, 0.7883, 0.7238], ["O", 0.9761, 0.5659, 0.8061], ["O", 0.6234, 0.6433, 0.6118], ["O", 0.7711, 0.4516, 0.8664], ["Zr", 0.3844, 0.6216, 0.8359], ["Ga", 0.6666, 0.9629, 0.7187], ["N", 0.2315, 0.034, 0.6722], ["O", 0.8186, 0.4578, 0.564], ["O", 0.17, 0.082, 0.8412], ["O", 0.09, 0.6534, 0.9742], ["O", 0.9273, 0.2951, 0.7731], ["O", 0.2749, 0.1814, 0.5897], ["O", 0.3724, 0.6506, 0.7727], ["Ga", 0.7953, 0.2237, 0.7508], ["O", 0.9782, 0.2633, 0.5373], ["Ga", 0.5136, 0.9345, 0.5215], ["Ga", 0.4951, 0.7341, 0.5898], ["O", 0.7415, 0.9175, 0.8537], ["N", 0.6804, 0.4219, 0.6493], ["O", 0.2456, 0.4785, 0.9525], ["Ga", 0.051, 0.7951, 0.6052], ["N", 0.146, 0.7263, 0.6531], ["O", 0.5642, 0.151, 0.6166], ["Ga", 0.8185, 0.2939, 0.5581], ["O", 0.3747, 0.6195, 0.6094], ["Zr", 0.5006, 0.7207, 0.7331], ["Ga", 0.0649, 0.027, 0.7594], ["Zr", 0.1269, 0.622, 0.9149], ["O", 0.0756, 0.8669, 0.7338], ["O", 0.9933, 0.5052, 0.8973], ["Zr", 0.3013, 0.9962, 0.6052], ["Ga", 0.6319, 0.7964, 0.8345], ["Ga", 0.5679, 0.4269, 0.7758], ["O", 0.2415, 0.3734, 0.5385], ["O", 0.9243, 0.5157, 0.6524], ["O", 0.6408, 0.6199, 0.9839], ["O", 0.7391, 0.9828, 0.948], ["O", 0.9159, 0.7097, 0.5911], ["Ga", 0.35, 0.3718, 0.4922], ["Ga", 0.555, 0.1409, 0.7666], ["Zr", 0.8878, 0.3381, 0.9084], ["Ga", 0.0023, 0.1127, 0.8537], ["O", 0.7322, 0.0357, 0.6718], ["O", 0.2771, 0.349, 0.4434], ["Ga", 0.8087, 0.4296, 0.6871], ["N", 0.5092, 0.7708, 0.5353], ["O", 0.6058, 0.572, 0.7493], ["Zr", 0.0377, 0.4382, 0.7673], ["Ga", 0.5179, 0.6641, 0.4936], ["O", 0.7771, 0.194, 0.8973], ["Ga", 0.2851, 0.5106, 0.5744], ["O", 0.2327, 0.7848, 0.9075], ["O", 0.4981, 0.7652, 0.9542], ["O", 0.684, 0.98, 0.5354], ["N", 0.0968, 0.1678, 0.4427], ["N", 0.435, 0.1323, 0.8091], ["Zr", 0.8644, 0.8658, 0.9121], ["Ga", 0.647, 0.1296, 0.9233], ["Zr", 0.7993, 0.5785, 0.6062], ["O", 0.8548, 0.5245, 0.7325], ["Zr", 0.9, 0.0916, 0.654], ["O", 0.7865, 0.4388, 0.9564], ["O", 0.2782, 0.5374, 0.8788], ["O", 0.7577, 0.8142, 0.4682], ["O", 0.9943, 0.0936, 0.71], ["Ga", 0.6808, 0.0971, 0.5774], ["N", 0.0003, 0.7464, 0.8822], ["N", 0.9271, 0.0428, 0.4765], ["N", 0.6032, 0.6389, 0.444], ["O", 0.4439, 0.2418, 0.5052], ["O", 0.999, 0.2715, 0.8634], ["O", 0.1276, 0.5914, 0.7303], ["Zr", 0.6068, 0.2319, 0.6729], ["Ga", 0.1341, 0.1921, 0.6925], ["Zr", 0.398, 0.8819, 0.9131], ["O", 0.5426, 0.2802, 0.8961], ["O", 0.1674, 0.4465, 0.6146], ["O", 0.3177, 0.9668, 0.9614], ["O", 0.5281, 0.5092, 0.9134], ["N", 0.1343, 0.615, 0.4426], ["O", 0.3393, 0.8076, 0.7086], ["O", 0.403, 0.3405, 0.9795], ["Ga", 0.6104, 0.4204, 0.8695], ["O", 0.1653, 0.9056, 0.5839], ["Ga", 0.2458, 0.6246, 0.4889], ["O", 0.9792, 0.9254, 0.6422], ["Zr", 0.8847, 0.6083, 0.8566], ["O", 0.9179, 0.8264, 0.9698], ["Zr", 0.2445, 0.2214, 0.8112], ["Ga", 0.1125, 0.895, 0.678], ["Zr", 0.1229, 0.2846, 0.5814], ["Ga", 0.323, 0.7265, 0.6541], ["O", 0.9885, 0.2776, 0.9566], ["O", 0.7565, 0.6981, 0.8094], ["Ga", 0.8123, 0.982, 0.807], ["O", 0.4851, 0.9635, 0.4676], ["O", 0.441, 0.4129, 0.585], ["O", 0.5281, 0.8509, 0.7897], ["O", 0.9993, 0.9876, 0.8944], ["Ga", 0.4014, 0.9573, 0.8063], ["O", 0.4579, 0.3302, 0.6709], ["O", 0.7536, 0.7059, 0.901], ["N", 0.414, 0.5292, 0.4772], ["O", 0.1072, 0.3646, 0.7025], ["Ga", 0.7885, 0.9637, 0.4895], ["O", 0.2173, 0.6298, 0.5429]]}, "structure_after_r2scan": {"lattice_angstrom": [[10.88, 0.0, 0.0], [0.0, 10.88, 0.0], [0.0, 0.0, 32.085]], "sites_fractional": [["Si", 0.0076, 0.0373, 0.4308], ["Si", 0.2117, 0.2403, 0.4177], ["Si", 0.0279, 0.5064, 0.4274], ["Si", 0.2313, 0.7273, 0.4207], ["Si", 0.5343, 0.0297, 0.4267], ["Si", 0.7519, 0.2319, 0.4299], ["Si", 0.4962, 0.5291, 0.4278], ["Si", 0.7143, 0.7367, 0.4283], ["Si", 0.114, 0.3812, 0.3734], ["Si", 0.3741, 0.1256, 0.3842], ["Si", 0.1172, 0.8837, 0.3874], ["Si", 0.3708, 0.6244, 0.3769], ["Si", 0.6236, 0.374, 0.3897], ["Si", 0.8728, 0.1255, 0.3793], ["Si", 0.6245, 0.8795, 0.3805], ["Si", 0.8708, 0.6237, 0.3878], ["Si", 0.9936, 0.2472, 0.3367], ["Si", 0.2494, 0.9977, 0.3418], ["Si", 0.9958, 0.7512, 0.3433], ["Si", 0.2498, 0.4991, 0.3362], ["Si", 0.5003, 0.2535, 0.3423], ["Si", 0.7507, 0.9995, 0.3383], ["Si", 0.5, 0.7528, 0.3386], ["Si", 0.748, 0.4984, 0.3433], ["Si", 0.125, 0.125, 0.2967], ["Si", 0.375, 0.375, 0.2967], ["Si", 0.125, 0.625, 0.2967], ["Si", 0.375, 0.875, 0.2967], ["Si", 0.625, 0.125, 0.2967], ["Si", 0.875, 0.375, 0.2967], ["Si", 0.625, 0.625, 0.2967], ["Si", 0.875, 0.875, 0.2967], ["Si", 0.0, 0.0, 0.2543], ["Si", 0.25, 0.25, 0.2543], ["Si", 0.0, 0.5, 0.2543], ["Si", 0.25, 0.75, 0.2543], ["Si", 0.5, 0.0, 0.2543], ["Si", 0.75, 0.25, 0.2543], ["Si", 0.5, 0.5, 0.2543], ["Si", 0.75, 0.75, 0.2543], ["Si", 0.125, 0.375, 0.2119], ["Si", 0.375, 0.125, 0.2119], ["Si", 0.125, 0.875, 0.2119], ["Si", 0.375, 0.625, 0.2119], ["Si", 0.625, 0.375, 0.2119], ["Si", 0.875, 0.125, 0.2119], ["Si", 0.625, 0.875, 0.2119], ["Si", 0.875, 0.625, 0.2119], ["Si", 0.0, 0.25, 0.1695], ["Si", 0.25, 0.0, 0.1695], ["Si", 0.0, 0.75, 0.1695], ["Si", 0.25, 0.5, 0.1695], ["Si", 0.5, 0.25, 0.1695], ["Si", 0.75, 0.0, 0.1695], ["Si", 0.5, 0.75, 0.1695], ["Si", 0.75, 0.5, 0.1695], ["Si", 0.125, 0.125, 0.1272], ["Si", 0.375, 0.375, 0.1272], ["Si", 0.125, 0.625, 0.1272], ["Si", 0.375, 0.875, 0.1272], ["Si", 0.625, 0.125, 0.1272], ["Si", 0.875, 0.375, 0.1272], ["Si", 0.625, 0.625, 0.1272], ["Si", 0.875, 0.875, 0.1272], ["Si", 0.9993, 0.9978, 0.0836], ["Si", 0.2523, 0.2472, 0.087], ["Si", 0.0043, 0.4966, 0.0834], ["Si", 0.2541, 0.745, 0.0829], ["Si", 0.5022, 0.9949, 0.0855], ["Si", 0.7557, 0.2477, 0.0839], ["Si", 0.5027, 0.4989, 0.0859], ["Si", 0.7539, 0.7484, 0.0839], ["Si", 0.1315, 0.3635, 0.042], ["Si", 0.3756, 0.1218, 0.046], ["Si", 0.1299, 0.8738, 0.042], ["Si", 0.3808, 0.6135, 0.0393], ["Si", 0.6312, 0.3798, 0.0443], ["Si", 0.874, 0.1203, 0.0385], ["Si", 0.6288, 0.8768, 0.041], ["Si", 0.8778, 0.6204, 0.0411], ["Si", 0.0317, 0.2179, 0.9994], ["Si", 0.2417, 0.0169, 0.0012], ["Si", 0.0035, 0.749, 0.001], ["Si", 0.2895, 0.4479, 0.0007], ["Si", 0.5064, 0.2462, 0.0079], ["Si", 0.7099, 0.0346, 0.9969], ["Si", 0.5343, 0.7212, 0.0021], ["Si", 0.7403, 0.5086, 0.9975], ["O", 0.1734, 0.7597, 0.8153], ["N", 0.9878, 0.9962, 0.8082], ["O", 0.4536, 0.0379, 0.5618], ["O", 0.1368, 0.1158, 0.9866], ["O", 0.6673, 0.2395, 0.5478], ["Zr", 0.3717, 0.4021, 0.9125], ["N", 0.5126, 0.459, 0.8266], ["O", 0.3167, 0.2677, 0.8741], ["O", 0.5158, 0.0376, 0.8994], ["O", 0.4246, 0.852, 0.6242], ["N", 0.7357, 0.0631, 0.765], ["Zr", 0.4692, 0.2374, 0.5647], ["Zr", 0.2064, 0.7498, 0.7567], ["O", 0.193, 0.1608, 0.7516], ["O", 0.821, 0.2582, 0.6905], ["Zr", 0.5142, 0.4918, 0.6411], ["O", 0.1987, 0.3928, 0.7965], ["Ga", 0.3575, 0.9956, 0.7135], ["O", 0.2891, 0.9414, 0.7664], ["Zr", 0.106, 0.5304, 0.6686], ["N", 0.6048, 0.1488, 0.9819], ["N", 0.5193, 0.0573, 0.7163], ["O", 0.8383, 0.1546, 0.5976], ["N", 0.5126, 0.7383, 0.8694], ["Zr", 0.133, 0.8845, 0.8599], ["Ga", 0.7669, 0.6514, 0.755], ["O", 0.063, 0.2121, 0.635], ["Ga", 0.6003, 0.6677, 0.9171], ["N", 0.6385, 0.2914, 0.7482], ["O", 0.9873, 0.4163, 0.4643], ["O", 0.4513, 0.62, 0.6844], ["O", 0.6506, 0.1181, 0.4408], ["Ga", 0.4548, 0.1632, 0.867], ["Ga", 0.9589, 0.2444, 0.4746], ["O", 0.3316, 0.929, 0.8563], ["O", 0.3153, 0.7555, 0.4633], ["O", 0.6873, 0.7897, 0.7239], ["O", 0.9769, 0.5651, 0.8067], ["O", 0.6294, 0.6448, 0.6101], ["O", 0.774, 0.4583, 0.8667], ["Zr", 0.4037, 0.6111, 0.8373], ["Ga", 0.6738, 0.9646, 0.7176], ["N", 0.2415, 0.0359, 0.6711], ["O", 0.8296, 0.4537, 0.5658], ["O", 0.1753, 0.0925, 0.8398], ["O", 0.093, 0.6594, 0.974], ["O", 0.9378, 0.2964, 0.7721], ["O", 0.2839, 0.1827, 0.5885], ["O", 0.376, 0.6617, 0.7768], ["Ga", 0.8089, 0.2214, 0.7491], ["O", 0.9867, 0.2611, 0.5369], ["Ga", 0.525, 0.9393, 0.5224], ["Ga", 0.5001, 0.7343, 0.5872], ["O", 0.7478, 0.9241, 0.8534], ["N", 0.6867, 0.4257, 0.6502], ["O", 0.2456, 0.4812, 0.9527], ["Ga", 0.0626, 0.7958, 0.6044], ["N", 0.1571, 0.7301, 0.6529], ["O", 0.5755, 0.1567, 0.6186], ["Ga", 0.8272, 0.291, 0.5578], ["O", 0.3814, 0.6215, 0.6092], ["Zr", 0.5058, 0.7237, 0.7351], ["Ga", 0.0735, 0.0318, 0.7587], ["Zr", 0.1322, 0.6251, 0.9154], ["O", 0.0826, 0.8736, 0.732], ["O", 0.9967, 0.5101, 0.8978], ["Zr", 0.3112, 0.9988, 0.6051], ["Ga", 0.6383, 0.8027, 0.835], ["Ga", 0.5828, 0.4251, 0.776], ["O", 0.2448, 0.3764, 0.5379], ["O", 0.931, 0.5218, 0.6525], ["O", 0.6404, 0.6224, 0.9832], ["O", 0.7413, 0.9886, 0.9483], ["O", 0.927, 0.71, 0.5905], ["Ga", 0.3561, 0.3694, 0.4925], ["Ga", 0.5666, 0.1406, 0.7673], ["Zr", 0.8903, 0.3431, 0.9088], ["Ga", 0.0086, 0.1201, 0.8527], ["O", 0.7436, 0.033, 0.6711], ["O", 0.2758, 0.3432, 0.4452], ["Ga", 0.8178, 0.4325, 0.6867], ["N", 0.5073, 0.7762, 0.5333], ["O", 0.6103, 0.5751, 0.7513], ["Zr", 0.0445, 0.443, 0.7675], ["Ga", 0.4793, 0.6942, 0.4856], ["O", 0.7719, 0.2053, 0.8971], ["Ga", 0.2915, 0.5112, 0.5748], ["O", 0.2369, 0.785, 0.9059], ["O", 0.4979, 0.7677, 0.954], ["O", 0.6951, 0.9768, 0.5378], ["N", 0.0962, 0.1641, 0.4413], ["N", 0.4432, 0.1353, 0.8091], ["Zr", 0.8669, 0.8729, 0.9127], ["Ga", 0.6469, 0.1337, 0.9244], ["Zr", 0.8066, 0.5815, 0.6051], ["O", 0.859, 0.5273, 0.7327], ["Zr", 0.9084, 0.0923, 0.6533], ["O", 0.7836, 0.4439, 0.9556], ["O", 0.2847, 0.5388, 0.8783], ["O", 0.7618, 0.8072, 0.4699], ["O", 0.0015, 0.0984, 0.7095], ["Ga", 0.6879, 0.095, 0.5796], ["N", 0.0027, 0.7523, 0.8831], ["N", 0.9317, 0.0386, 0.4774], ["N", 0.5921, 0.6481, 0.4423], ["O", 0.4519, 0.2418, 0.5057], ["O", 0.9977, 0.2779, 0.8629], ["O", 0.1311, 0.5949, 0.7303], ["Zr", 0.6134, 0.2391, 0.6745], ["Ga", 0.1406, 0.1966, 0.6917], ["Zr", 0.3986, 0.8833, 0.913], ["O", 0.5409, 0.281, 0.8984], ["O", 0.1747, 0.4473, 0.6148], ["O", 0.3167, 0.9688, 0.9606], ["O", 0.5263, 0.5125, 0.912], ["N", 0.135, 0.6146, 0.4415], ["O", 0.3524, 0.8123, 0.7081], ["O", 0.4011, 0.3428, 0.9807], ["Ga", 0.617, 0.4153, 0.8722], ["O", 0.176, 0.9075, 0.5834], ["Ga", 0.2396, 0.6056, 0.4884], ["O", 0.9887, 0.9273, 0.641], ["Zr", 0.8884, 0.6133, 0.8575], ["O", 0.9199, 0.8321, 0.9701], ["Zr", 0.2542, 0.226, 0.8092], ["Ga", 0.1223, 0.8995, 0.6764], ["Zr", 0.1313, 0.2851, 0.5806], ["Ga", 0.3342, 0.73, 0.654], ["O", 0.9863, 0.2784, 0.957], ["O", 0.7643, 0.706, 0.8092], ["Ga", 0.8213, 0.9829, 0.8065], ["O", 0.4888, 0.9614, 0.468], ["O", 0.4453, 0.4128, 0.586], ["O", 0.5368, 0.8586, 0.7897], ["O", 0.9984, 0.9954, 0.8931], ["Ga", 0.4059, 0.9601, 0.8065], ["O", 0.4647, 0.3363, 0.6723], ["O", 0.7567, 0.7128, 0.901], ["N", 0.4111, 0.5273, 0.4766], ["O", 0.1121, 0.3694, 0.702], ["Ga", 0.8015, 0.9516, 0.4929], ["O", 0.221, 0.6283, 0.5425]]}, "definitions": "The barrier for holes is the channel's valence edge less the insulator's, and that for electrons is the insulator's conduction edge less the channel's. By our own rule, the glass's valence edge passes over one filled level for every 20 anions, which in oxides usually puts it 0.2 to 0.7 eV under the highest, and with nitrogen can put it further. Its conduction edge passes over up to as many empty levels that are spread over fewer than ten atoms.", "run_times": ["r²SCAN and HSE06 on the channel's crystal in our DFT code (8 atoms): 26 s on 16 vCPUs (Intel Xeon).", "melt, quench and vibrations of the glass with PET-MAD, 6 runs (115 atoms): 1,080 to 1,860 s each on 4 vCPUs (Intel Xeon).", "r²SCAN relaxation of the glass in our DFT code, 6 runs (115 atoms): 143 to 589 s each on 16 vCPUs (AMD EPYC, Intel Xeon).", "levels of the glass in our DFT code, once with HSE06 and twice with dielectric-dependent PBE0, 6 runs (115 atoms): 314 to 599 s each on 16 vCPUs (AMD EPYC, Intel Xeon).", "melt and quench of the insulator on the channel with PET-MAD, 10 runs (230 atoms): 1,176 to 1,352 s each on 16 vCPUs (AMD EPYC, Intel Xeon).", "r²SCAN relaxation of the stack in our DFT code, 10 runs (230 atoms): 109 to 415 s each on 16 vCPUs (AMD EPYC, Intel Xeon)."]}